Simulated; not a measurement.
{"formula": "La2SnO2S3", "space_group": "Pnma", "property": "surface energy and band edges", "of": {"face": "(0 1 0)", "termination": "half a plane of SnS, with S at 2.23 Å beneath it as cut"}, "method": {"name": "r²SCAN on a slab, with HSE06 for the band edges that are marked so", "program": "dft", "known_error": "In our tests on ten faces, ionisation energies were on average 0.4 eV off in HSE06 and 0.8 in r²SCAN, and up to 1.1 and 1.7 too low (MgO), and seven faces' affinities 0.3 and 0.4 eV off on average, and up to 0.9 and 1.2; the surface energy is untested."}, "notes": ["The band edges are the crystal's own, and leave out the face's states in the gap.", "The cut leaves half of one plane on each side, and a face that ends in a whole plane can have very different values.", "The cut breaks 11.5 Sn–S (2.36 to 2.47 Å) bonds per nm², for the two new faces together.", "The slab is bare and stoichiometric. A learned potential (PET-OMat) chose its cut and starting positions, from which r²SCAN relaxed it, with its middle held. A reconstruction may have been missed.", "The values leave out spin–orbit coupling.", "The remaining notes are on the crystal's structure and ground state.", "The gap in r²SCAN is typically 20 to 30% too narrow, by our tests."], "caution": "Some of these results are doubtful; see the notes after them.", "structure": {"cell": {"a": 5.895, "b": 19.171, "c": 5.882}, "sites": [["La", "8d", 0.2479, 0.063, 0.0019], ["Sn", "4c", 0.3462, 0.25, 0.4294], ["O", "8d", 0.0007, 0.0004, 0.7487], ["S", "4c", 0.2573, 0.25, 0.0186], ["S", "8d", 0.2437, 0.1339, 0.5128]], "relaxed_in": "r²SCAN", "starting_structure": "a calculated one from the Materials Project", "slab": {"atoms": 64, "thickness_A": 38.3, "surface_cell": {"a": 5.88, "b": 5.9, "gamma": 90.0}}}, "values": {"surface_energy_J_per_m2": 0.68, "ionisation_energy_eV": 5.95, "electron_affinity_eV": 3.81, "ionisation_energy_hse06_eV": 6.34, "electron_affinity_hse06_eV": 3.5, "gap_at_face_eV": 1.71, "filled_surface_states_above_valence_top_eV": 0.44, "tensile_surface_stress_averaged_over_directions_N_per_m": 0.7, "outer_atoms_move_out_from_slab_middle_A": {"Sn": -0.16, "S": -1.38}}, "ground_state": {"method": "r²SCAN", "program": "dft", "energy_above_hull_meV_per_atom": 0, "magnetic_order": "none"}, "notes_on_the_results": {"notes": ["Relaxing forms new S–S bonds of 2.13 Å.", "It moves S atoms by up to 2.5 Å, so the values are of a face that has rearranged, and may no longer end as it was cut."]}, "run_times": {"this_property": ["The learned potential PET-OMat, first guess at the structure, which DFT may not use (32 atoms): 10 s on 4 vCPUs (AMD EPYC).", "The learned potential PET-OMat, screening and relaxations of candidate slabs, 3 runs (at most 128 atoms): from 2.5 min (1 face) to 13 min (15 faces) on 16 vCPUs (AMD EPYC), summing to 18 min.", "r²SCAN relaxation in a fixed cell, 6 runs (cell with vacuum): from 17 s (64 atoms, 3 k-points, 5 steps) to 54 s (96 atoms, 3 k-points, 7 steps) on 16 vCPUs (AMD EPYC), summing to 3.6 min.", "r²SCAN single point, 9 runs: from 9 s (32 atoms, 40 k-points) to 64 s (64 atoms, 16 k-points, cell with vacuum) on 16 vCPUs (AMD EPYC), summing to 4.2 min.", "r²SCAN single point, 3 runs (32 atoms): from 30 s (20 k-points) to 45 s (32 k-points) on 4 vCPUs (AMD EPYC), summing to 1.8 min.", "r²SCAN single point with band energies, 3 runs (cell with vacuum): from 94 s (96 atoms, 4 k-points, bands at 13 k-points) to 2.1 min (96 atoms, 8 k-points, bands at 13 k-points) on 16 vCPUs (AMD EPYC), summing to 5.7 min.", "r²SCAN single point with band energies, 2 runs (32 atoms, bands at 1 k-point): 23 s (12 k-points) and 27 s (18 k-points) on 4 vCPUs (AMD EPYC).", "HSE06 single point with band energies (32 atoms, 18 k-points, bands at 2 k-points): 43 s on 32 vCPUs (AMD EPYC).", "HSE06 single point, 3 runs (cell with vacuum): from 52 s (32 atoms, 9 k-points) to 2.8 min (64 atoms, 3 k-points) on 16 vCPUs (AMD EPYC), summing to 5.5 min.", "Together these used 10 vCPU-hours.", "These runs were for 3 cuts of its faces together."]}}